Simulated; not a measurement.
{"formula": "Sr4Cu2O7", "space_group": "P2_1/c", "property": "infrared spectrum", "method": {"name": "r²SCAN, from the harmonic vibrations at Γ and the Born charges", "program": "dft", "known_error": "In our tests of r²SCAN on 200 measured infrared and Raman lines of 41 crystals, half of the frequencies were within 1.6% and nine in ten within 7%, soft ones worst, but no intensity was compared with a measurement."}, "notes": ["By symmetry, the optical modes are 18Ag + 18Bg, seen in Raman spectra alone; and 20Au + 19Bu, seen in infrared spectra alone.", "Only a few kinds of bond are examined in naming a mode's motion, so it may also stretch others.", "The lines are at their harmonic, transverse frequencies. Stability away from Γ wasn't calculated. Intensities are areas, averaged over directions and for a mole of the formula as it's written. A relative one has the largest as 100, and is null where symmetry forbids the line. Brackets give the direction of the field that is absorbed. Only the main shares of the kinetic energy are given.", "The remaining notes are on the crystal's structure and ground state.", "In our tests on oxides and fluorides of Cu or Ag that is beyond divalent, the gap in r²SCAN was typically 45 to 65% narrower than HSE06's, which may itself be too wide."], "structure": {"cell": {"a": 6.711, "b": 5.449, "c": 10.74, "beta": 113.7}, "sites": [["Sr", "4e", 0.2876, 0.2247, 0.2051], ["Sr", "4e", 0.2876, 0.7339, 0.4397], ["Cu", "4e", 0.0006, 0.2437, 0.3831], ["O", "2a", 0, 0, 0], ["O", "4e", 0.0007, 0.5066, 0.7749], ["O", "4e", 0.3081, 0.7277, 0.1892], ["O", "4e", 0.3092, 0.2361, 0.4646]], "relaxed_in": "r²SCAN", "starting_structure": "a calculated one from the Materials Project"}, "values": {"infrared_active_lines": 39, "strongest_line_cm-1": 501, "its_intensity_km_per_mol": 1904, "total_intensity_km_per_mol": 7116, "highest_polar_longitudinal_frequency_cm-1": 700, "lines": [{"frequency_cm-1": 94, "symmetry": "Ag", "relative_intensity": null, "raman_active": true, "kinetic_energy": "Sr 83%"}, {"frequency_cm-1": 98, "symmetry": "Bg", "relative_intensity": null, "raman_active": true, "kinetic_energy": "Sr 70%, O 17%"}, {"frequency_cm-1": 104, "symmetry": "Au (∥ b)", "relative_intensity": 0, "raman_active": false, "kinetic_energy": "Sr 73%"}, {"frequency_cm-1": 106, "symmetry": "Bu (⊥ b)", "relative_intensity": 0, "raman_active": false, "kinetic_energy": "Sr 88%"}, {"frequency_cm-1": 114, "symmetry": "Bg", "relative_intensity": null, "raman_active": true, "kinetic_energy": "Sr 99%"}, {"frequency_cm-1": 118, "symmetry": "Au (∥ b)", "relative_intensity": 0, "raman_active": false, "kinetic_energy": "Sr 94%"}, {"frequency_cm-1": 119, "symmetry": "Ag", "relative_intensity": null, "raman_active": true, "kinetic_energy": "Sr 97%"}, {"frequency_cm-1": 123, "symmetry": "Bg", "relative_intensity": null, "raman_active": true, "kinetic_energy": "Sr 97%"}, {"frequency_cm-1": 125, "symmetry": "Au (∥ b)", "relative_intensity": 0, "raman_active": false, "kinetic_energy": "Sr 82%, O 16%"}, {"frequency_cm-1": 127, "symmetry": "Ag", "relative_intensity": null, "raman_active": true, "kinetic_energy": "Sr 91%"}, {"frequency_cm-1": 128, "symmetry": "Bu (⊥ b)", "relative_intensity": 0, "raman_active": false, "kinetic_energy": "Sr 80%"}, {"frequency_cm-1": 135, "symmetry": "Ag", "relative_intensity": null, "raman_active": true, "kinetic_energy": "Sr 85%"}, {"frequency_cm-1": 145, "symmetry": "Ag", "relative_intensity": null, "raman_active": true, "kinetic_energy": "Sr 94%"}, {"frequency_cm-1": 145, "symmetry": "Au (∥ b)", "relative_intensity": 21, "raman_active": false, "kinetic_energy": "Sr 42%, Cu 32%, O 26%"}, {"frequency_cm-1": 147, "symmetry": "Bu (⊥ b)", "relative_intensity": 0, "raman_active": false, "kinetic_energy": "Sr 77%, O 23%"}, {"frequency_cm-1": 149, "symmetry": "Bg", "relative_intensity": null, "raman_active": true, "kinetic_energy": "Sr 89%"}, {"frequency_cm-1": 149, "symmetry": "Au (∥ b)", "relative_intensity": 0, "raman_active": false, "kinetic_energy": "Sr 80%"}, {"frequency_cm-1": 158, "symmetry": "Bu (⊥ b)", "relative_intensity": 22, "raman_active": false, "kinetic_energy": "Cu 38%, O 31%, Sr 31%"}, {"frequency_cm-1": 158, "symmetry": "Bg", "relative_intensity": null, "raman_active": true, "kinetic_energy": "Sr 83%"}, {"frequency_cm-1": 161, "symmetry": "Au (∥ b)", "relative_intensity": 3, "raman_active": false, "kinetic_energy": "Sr 48%, Cu 30%, O 22%"}, {"frequency_cm-1": 166, "symmetry": "Bg", "relative_intensity": null, "raman_active": true, "kinetic_energy": "Sr 61%, Cu 28%"}, {"frequency_cm-1": 170, "symmetry": "Bu (⊥ b)", "relative_intensity": 2, "raman_active": false, "kinetic_energy": "Sr 67%, O 19%"}, {"frequency_cm-1": 178, "symmetry": "Bu (⊥ b)", "relative_intensity": 2, "raman_active": false, "kinetic_energy": "Sr 53%, O 25%, Cu 23%"}, {"frequency_cm-1": 179, "symmetry": "Ag", "relative_intensity": null, "raman_active": true, "kinetic_energy": "Cu 50%, O 32%, Sr 18%"}, {"frequency_cm-1": 183, "symmetry": "Au (∥ b)", "relative_intensity": 0, "raman_active": false, "kinetic_energy": "O 62%, Sr 31%"}, {"frequency_cm-1": 184, "symmetry": "Ag", "relative_intensity": null, "raman_active": true, "kinetic_energy": "O 64%, Cu 26%"}, {"frequency_cm-1": 193, "symmetry": "Au (∥ b)", "relative_intensity": 0, "raman_active": false, "kinetic_energy": "O 51%, Sr 27%, Cu 23%"}, {"frequency_cm-1": 200, "symmetry": "Bu (⊥ b)", "relative_intensity": 8, "raman_active": false, "kinetic_energy": "O 61%, Sr 28%"}, {"frequency_cm-1": 200, "symmetry": "Bg", "relative_intensity": null, "raman_active": true, "kinetic_energy": "Sr 40%, Cu 39%, O 21%"}, {"frequency_cm-1": 205, "symmetry": "Ag", "relative_intensity": null, "raman_active": true, "kinetic_energy": "Sr 93%"}, {"frequency_cm-1": 214, "symmetry": "Au (∥ b)", "relative_intensity": 0, "raman_active": false, "kinetic_energy": "Sr 35%, Cu 33%, O 31%"}, {"frequency_cm-1": 217, "symmetry": "Bu (⊥ b)", "relative_intensity": 18, "raman_active": false, "kinetic_energy": "Cu 38%, Sr 35%, O 27%"}, {"frequency_cm-1": 219, "symmetry": "Bg", "relative_intensity": null, "raman_active": true, "kinetic_energy": "Cu 38%, Sr 31%, O 31%"}, {"frequency_cm-1": 221, "symmetry": "Ag", "relative_intensity": null, "raman_active": true, "kinetic_energy": "Cu 45%, O 45%"}, {"frequency_cm-1": 229, "symmetry": "Bg", "relative_intensity": null, "raman_active": true, "kinetic_energy": "O 77%, Cu 17%"}, {"frequency_cm-1": 232, "symmetry": "Bu (⊥ b)", "relative_intensity": 2, "raman_active": false, "kinetic_energy": "O 82%"}, {"frequency_cm-1": 236, "symmetry": "Au (∥ b)", "relative_intensity": 0, "raman_active": false, "kinetic_energy": "O 69%, Cu 20%"}, {"frequency_cm-1": 239, "symmetry": "Ag", "relative_intensity": null, "raman_active": true, "kinetic_energy": "O 62%, Cu 36%"}, {"frequency_cm-1": 246, "symmetry": "Bg", "relative_intensity": null, "raman_active": true, "kinetic_energy": "O 50%, Cu 39%"}, {"frequency_cm-1": 258, "symmetry": "Bu (⊥ b)", "relative_intensity": 2, "raman_active": false, "kinetic_energy": "O 95%"}, {"frequency_cm-1": 263, "symmetry": "Au (∥ b)", "relative_intensity": 0, "raman_active": false, "kinetic_energy": "O 88%"}, {"frequency_cm-1": 266, "symmetry": "Au (∥ b)", "relative_intensity": 0, "raman_active": false, "kinetic_energy": "O 82%"}, {"frequency_cm-1": 271, "symmetry": "Ag", "relative_intensity": null, "raman_active": true, "kinetic_energy": "O 83%"}, {"frequency_cm-1": 280, "symmetry": "Ag", "relative_intensity": null, "raman_active": true, "kinetic_energy": "O 85%"}, {"frequency_cm-1": 286, "symmetry": "Bg", "relative_intensity": null, "raman_active": true, "kinetic_energy": "O 82%, Cu 17%"}, {"frequency_cm-1": 288, "symmetry": "Bu (⊥ b)", "relative_intensity": 20, "raman_active": false, "kinetic_energy": "O 69%, Cu 30%"}, {"frequency_cm-1": 315, "symmetry": "Bg", "relative_intensity": null, "raman_active": true, "kinetic_energy": "O 85%"}, {"frequency_cm-1": 326, "symmetry": "Ag", "relative_intensity": null, "raman_active": true, "kinetic_energy": "O 75%, Cu 21%"}, {"frequency_cm-1": 331, "symmetry": "Au (∥ b)", "relative_intensity": 49, "raman_active": false, "kinetic_energy": "O 76%, Cu 20%"}, {"frequency_cm-1": 350, "symmetry": "Bu (⊥ b)", "relative_intensity": 0, "raman_active": false, "kinetic_energy": "O 96%"}, {"frequency_cm-1": 352, "symmetry": "Bg", "relative_intensity": null, "raman_active": true, "kinetic_energy": "O 86%"}, {"frequency_cm-1": 365, "symmetry": "Au (∥ b)", "relative_intensity": 3, "raman_active": false, "kinetic_energy": "O 90%"}, {"frequency_cm-1": 368, "symmetry": "Bu (⊥ b)", "relative_intensity": 14, "raman_active": false, "kinetic_energy": "O 91%"}, {"frequency_cm-1": 378, "symmetry": "Bu (⊥ b)", "relative_intensity": 14, "raman_active": false, "kinetic_energy": "O 74%, Cu 25%"}, {"frequency_cm-1": 379, "symmetry": "Ag", "relative_intensity": null, "raman_active": true, "kinetic_energy": "O 73%, Cu 26%"}, {"frequency_cm-1": 387, "symmetry": "Au (∥ b)", "relative_intensity": 0, "raman_active": false, "kinetic_energy": "O 85%"}, {"frequency_cm-1": 407, "symmetry": "Ag", "relative_intensity": null, "raman_active": true, "kinetic_energy": "O 97%"}, {"frequency_cm-1": 416, "symmetry": "Bg", "relative_intensity": null, "raman_active": true, "kinetic_energy": "O 72%, Cu 26%"}, {"frequency_cm-1": 416, "symmetry": "Au (∥ b)", "relative_intensity": 0, "raman_active": false, "kinetic_energy": "O 98%"}, {"frequency_cm-1": 431, "symmetry": "Bu (⊥ b)", "relative_intensity": 2, "raman_active": false, "kinetic_energy": "O 93%"}, {"frequency_cm-1": 438, "symmetry": "Bg", "relative_intensity": null, "raman_active": true, "kinetic_energy": "O 94%"}, {"frequency_cm-1": 471, "symmetry": "Bu (⊥ b)", "relative_intensity": 0, "raman_active": false, "kinetic_energy": "O 100%", "motion": "stretches Cu–O"}, {"frequency_cm-1": 474, "symmetry": "Au (∥ b)", "relative_intensity": 7, "raman_active": false, "kinetic_energy": "O 99%", "motion": "stretches Cu–O"}, {"frequency_cm-1": 486, "symmetry": "Bg", "relative_intensity": null, "raman_active": true, "kinetic_energy": "O 96%", "motion": "stretches Cu–O"}, {"frequency_cm-1": 501, "symmetry": "Bu (⊥ b)", "relative_intensity": 100, "raman_active": false, "kinetic_energy": "O 80%, Cu 20%", "motion": "stretches Cu–O"}, {"frequency_cm-1": 507, "symmetry": "Ag", "relative_intensity": null, "raman_active": true, "kinetic_energy": "O 77%, Cu 23%", "motion": "stretches Cu–O"}, {"frequency_cm-1": 518, "symmetry": "Ag", "relative_intensity": null, "raman_active": true, "kinetic_energy": "O 99%", "motion": "stretches Cu–O"}, {"frequency_cm-1": 531, "symmetry": "Au (∥ b)", "relative_intensity": 0, "raman_active": false, "kinetic_energy": "O 81%, Cu 18%", "motion": "stretches Cu–O"}, {"frequency_cm-1": 531, "symmetry": "Bg", "relative_intensity": null, "raman_active": true, "kinetic_energy": "O 78%, Cu 21%", "motion": "stretches Cu–O"}, {"frequency_cm-1": 588, "symmetry": "Au (∥ b)", "relative_intensity": 0, "raman_active": false, "kinetic_energy": "O 94%", "motion": "stretches Cu–O"}, {"frequency_cm-1": 608, "symmetry": "Ag", "relative_intensity": null, "raman_active": true, "kinetic_energy": "O 76%, Cu 24%", "motion": "stretches Cu–O"}, {"frequency_cm-1": 624, "symmetry": "Bu (⊥ b)", "relative_intensity": 52, "raman_active": false, "kinetic_energy": "O 98%", "motion": "stretches Cu–O"}, {"frequency_cm-1": 656, "symmetry": "Bg", "relative_intensity": null, "raman_active": true, "kinetic_energy": "O 85%", "motion": "stretches Cu–O"}, {"frequency_cm-1": 659, "symmetry": "Bu (⊥ b)", "relative_intensity": 10, "raman_active": false, "kinetic_energy": "O 82%, Cu 18%", "motion": "stretches Cu–O"}, {"frequency_cm-1": 688, "symmetry": "Au (∥ b)", "relative_intensity": 19, "raman_active": false, "kinetic_energy": "O 83%, Cu 16%", "motion": "stretches Cu–O"}]}, "ground_state": {"method": "r²SCAN", "program": "dft", "energy_above_hull_meV_per_atom": 0, "magnetic_order": "none"}, "notes_on_the_results": {"notes": ["The Born charges, as means over directions and each element's atoms, are 2.55 for Sr, 1.38 for Cu and −1.85 for O. A line's dipole needn't follow from the mean Born charges, since their principal values run from 2.07 to 3.05 for Sr, from −0.24 to 2.34 for Cu and from −5.06 to −0.50 for O."]}, "run_times": {"this_property": ["r²SCAN DFPT Γ-point phonons, permittivity and Born charges with their ground state (26 atoms, 72 k-points, further k-points of its own for the field's response): 2.9 min on 16 vCPUs (AMD EPYC)."]}}